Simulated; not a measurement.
{"formula": "TaMn5Al4", "space_group": "P4/mmm", "property": "magnetic moments under pressure", "method": {"name": "r²SCAN, from cells of slightly less and more volume with the shape and atoms relaxed, at 0 K", "program": "dft", "known_error": "In our tests of r²SCAN on three strongly magnetic metals, the net moment's fall with pressure was within 12% of the measured one in two of them, but three times too small in YFe₂, and in 29 crystals whose d ln m/d ln V was 1 or more, another meta-GGA found no magnetic order in half, and typically differed by a factor of two in the rest."}, "notes": ["r²SCAN can give V, Cr or Mn moments that are too large, or that the real metal lacks, and may then make it far too soft. In one test, on ten metals in which a third or more of the atoms were of those elements and had at least 1 μB, three bulk moduli were 24 to 43% below the measured ones, and the rest within 18%.", "The values leave out spin–orbit coupling.", "The remaining notes are on the crystal's structure and ground state.", "r²SCAN can give a metal moments that are too large, or that the real one lacks, and can choose the wrong order.", "r²SCAN's large moments on Mn made several metals' volumes over 5% too large in our tests."], "caution": "The crystal's structure or ground state is in some doubt; see the notes after the results.", "structure": {"cell": {"a": 2.788, "c": 18.601}, "sites": [["Ta", "1a", 0, 0, 0], ["Mn", "1d", 0.5, 0.5, 0.5], ["Mn", "2h", 0.5, 0.5, 0.1106], ["Mn", "2h", 0.5, 0.5, 0.3079], ["Al", "2g", 0, 0, 0.2124], ["Al", "2g", 0, 0, 0.4038]], "relaxed_in": "r²SCAN", "starting_structure": "a calculated one from the Alexandria database"}, "values": {"log_moment_slope_with_log_volume": 0.96, "hydrostatic_bulk_modulus_GPa": 102}, "ground_state": {"method": "r²SCAN", "program": "dft", "energy_above_hull_meV_per_atom": 44, "magnetic_order": "antiferromagnetic"}, "notes_on_the_results": {"notes": ["With 2% less and more volume (steps of 0.02 in ln V), and the shape and atoms relaxed, in the same magnetic order, the pressure changes by +2.10 and −1.97 GPa, which is a bulk modulus of 102 GPa. Each 1% of volume changes a by 0.26% and c by 0.48%.", "The integral of the spin density's size, which is 1.82 μB per atom, changes by −1.98% when squeezed and by +1.85% when stretched, so d ln m/d ln V is 0.96.", "The remaining notes are on the crystal's structure and ground state.", "The crystal's relaxation moved far from the starting structure."]}, "run_times": {"this_property": ["r²SCAN relaxation in a fixed cell, 7 runs (20 atoms, 324 k-points, spin-polarised): from 30 s (1 step) to 2.0 min (3 steps) on 16 vCPUs, summing to 9.1 min."]}}